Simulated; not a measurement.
{"material": "rutile TiO₂ with 4 Sc for Ti and 2 O vacancies in 8 formula units, in the lowest arrangement found, stress-free", "wanted": "its permittivity, soft modes and gap, as a capacitor's dielectric", "series": ["rutile TiO₂ with 4 M for Ti and 2 O vacancies in 8 formula units, in the lowest arrangement found, stress-free: M changes", "rutile TiO₂ with n times 2 Sc for Ti and 1 O vacancy, in the lowest arrangement found, stress-free: the share changes", "rutile TiO₂ with 4 Sc for Ti in 8 formula units, made neutral, in the lowest arrangement found, stress-free: what makes it neutral changes"], "method": "Plane-wave PAW DFT in VASP 6.6.1 (a patched build, r10 and r13), at 0 K and without spin, in a neutral periodic cell, Ti₄Sc₄O₁₄. It has a cutoff of 600 eV, mostly the GW potentials, a correction for Pulay stress, and 16 k-points, moved a quarter of a step off Γ. The learned potential PET-MAD relaxed all 228 distinct arrangements of the added and missing atoms. It then searched for distortions from 222 shaken starts, and PBEsol relaxed its lowest 7 minima and went on from the lowest. The arrangements had two searches, of which the second and longer favoured symmetric ones, and replaced the first only if PBEsol put it 3 meV per formula unit lower. As the cell repeats, its added Sc atoms form an endless network of sites under 4.7 Å apart. Each functional relaxed the atoms and the lattice itself, and went on downhill wherever a vibration at Γ was unstable, alone or with a strain, whose stiffness was taken from the learned potential. So only distortions with this cell's period were tried. Force constants are by central differences: along all 63 directions in PBEsol. Optical permittivities and Born charges are by perturbation theory, which VASP doesn't have for meta-GGAs. So each permittivity that is labelled r²SCAN+rVV10 has that functional's structure and forces, but PBEsol's optical part and Born charges on that structure. For fields of 1 MV/cm, the atoms are relaxed at fixed strain under the field's forces on their zero-field Born charges, with the symmetry that the field leaves. Gaps are on a finer mesh through Γ. A hybrid's is for the r²SCAN+rVV10 structure, as PBEsol's gap there plus the hybrid's change from it on a coarse mesh. The dielectric-dependent hybrid is PBE0 with its share of exact exchange set to 1 over PBEsol's mean optical permittivity there.", "definitions": "Permittivities are relative and at fixed strain, for one domain with classical ions at 0 K, and have no part from moving walls, hopping defects or carriers. a, b and c are the conventional axes of the ideal rutile structure, as this cell deforms them. Where it shears them, values along a, b and c are along the three perpendicular directions that lie nearest to them. A mean is a third of the trace. A numerical range is for every force constant being 0.1 eV/Å² stiffer or softer, and a permittivity is given as over a value where a direction that carries a dipole is too flat to resolve. The permittivity between two fields is the change in electric displacement over the change in field, each applied to the relaxed cell. An axis's soft mode is the lowest transverse vibration that gives at least a tenth of the ions' permittivity along it, or else the one that gives most. Where several give about a tenth, a slight change in the forces can change which that is. A negative frequency is an imaginary one. A polar distortion is one that allows a polarisation which the ions on their ideal sites wouldn't, and may be only a dopant's off-centring. Shifts are from the nearest ideal sites, less the anions' mean shift. Their polarisation has no part from the electrons, and includes that of the atoms that move around a dopant or vacancy, which isn't ferroelectricity. Space groups hold within 0.012 Å, and coordinations are Hoppe's effective ones. A cell's framework is the bonds of the cations on Ti's sites, up to 1.3 times each one's mean length. The cell counts as its phase while it keeps most of the ideal framework's bonds, gains few others, and keeps roughly its shape, so it may be tilted, distorted, or rebuilt around a dopant.", "known_errors": ["Against measurements, where the first method is judged by marks that were set beforehand. In these checks alone, a cell with any polar distortion counts as having a 1/ε of 0, since none of the measured crystals is ferroelectric.", "1/ε of rutile, anatase, SnO₂ and GeO₂ at room temperature, in r²SCAN+rVV10, PBEsol and the LDA: 7 values are off by a mean 27%, 31% and 21%, or with signs −23%, −31% and −19% (mark 20%). That misses.", "1/ε of rutile, titanates and BaZrO₃ under 50 K, in r²SCAN+rVV10, PBEsol and the LDA: 6 values are off by a mean 32%, 49% and 31%, or with signs −27%, −49% and −2.7% (mark 20%). That misses.", "1/ε between undoped oxides or their axes, in r²SCAN+rVV10, PBEsol and the LDA: 20 changes are off by 23%, 24% and 26% of their mean size (mark 50%); the sign is right in 20, 20 and 20 of 20 (mark 80%). That passes. Scored again afterwards, with each polar cell's own permittivity: 20 changes are off by 24%, 26% and 26% of their mean size; the sign is right in 20, 19 and 20 of 20.", "1/ε with doping or alloying, in rutile, perovskites and MgO, where Al in rutile has only a sign, in r²SCAN+rVV10, PBEsol and the LDA: 7 changes are off by 132%, 122% and 136% of their mean size (mark 50%); the sign is right in 8, 5 and 7 of 10 (mark 80%). That misses. Scored again afterwards, with each polar cell's own permittivity: 7 changes are off by 62%, 72% and 63% of their mean size; the sign is right in 8, 6 and 7 of 10.", "SrTiO₃'s permittivity between ±1 MV/cm at room temperature, from a fit that is probably extrapolated, and which of two directions in rutile a field lowers more, in r²SCAN+rVV10, PBEsol and the LDA: 1 value is off by 39%, 54% and 17%, or with signs 39%, 54% and 17% (mark 30%); the sign is right in 1, 1 and 1 of 1 (mark 100%). That misses.", "Undoped oxides' soft modes at room temperature, in r²SCAN+rVV10, PBEsol and the LDA: 11 values are off by a mean 17%, 27% and 15%, or with signs −14%, −27% and −9% (mark 15%). That misses.", "Undoped oxides' lattice constants at room temperature, in r²SCAN+rVV10, PBEsol and the LDA: 12 values are off by a mean 0.2%, 0.3% and 1.2%, or with signs −0.2%, −0.3% and −1.2% (mark 0.5%). That passes.", "Undoped oxides' optical permittivity, which for the first method is PBEsol's on its structure, in r²SCAN+rVV10, PBEsol and the LDA: 7 values are off by a mean 15%, 16% and 15%, or with signs 15%, 16% and 15% (mark 10%). That misses.", "Undoped oxides' gaps, mostly optical ones, in HSE06, the dielectric-dependent hybrid, r²SCAN+rVV10, PBEsol and the LDA: 18 values are off by a mean 8%, 6%, 29%, 42% and 40%, or with signs −2.6%, 3.0%, −29%, −42% and −40% (mark 10%); 11 changes are off by 38%, 20%, 38%, 48% and 43% of their mean size (mark 50%); the sign is right in 10, 11, 10, 9 and 10 of 11 (mark 80%). That passes.", "Undoped rutile TiO₂ is much too soft here. Its permittivity in r²SCAN+rVV10 is about 270 along a and 440 along c, against a measured 90 and 167 at room temperature, and 115 and 251 at 4 K (Samara and Peercy). So it probably turns polar too readily with strain or dopants. In PBEsol even the stress-free crystal distorts, by its vibration at (½, ½, ¼), which the real one doesn't.", "A ferroelectric cell's permittivity is that of one frozen domain. So a dopant or strain that makes it more polar can lower it here, and yet raise it at room temperature, by bringing the Curie point nearer. No such permittivity has a check against measurements.", "A finer k-mesh moved a soft mode's force constant by up to 0.1 eV/Å² in rutile, anatase and SrTiO₃, which is about 3% of a permittivity of 100, and 30% of one of 1,000. Equivalent axes can differ by as much. Four cases were repeated whole on finer meshes, which moved their gaps by under 1%.", "In the first 63 repeats in Quantum ESPRESSO, with other potentials, PBEsol's 1/ε differed by a median 3%. Soft crystals differed more: KTaO₃'s permittivity was about 330 here and 2,500 there, and BaO's 109 and 75.", "A doped cell is one arrangement, and not an average over them. So the arrangement, and the cell's shape, can decide the sign of a change, and of a trend with the share.", "The learned potential slightly favours polar forms. Of the first 135 cells that were searched again from another seed, two ended lower, by 1 and 4 meV per formula unit. "], "doubts": ["Some of these results are doubtful; see the notes after them."], "static_permittivity_along_a_b_c": {"PBEsol": [23.9, 27.2, 22.0]}, "mean_static_permittivity": {"PBEsol": 24.4}, "principal_static_permittivities": {"PBEsol": [21.4, 24.4, 27.3]}, "optical_permittivity_along_a_b_c": {"PBEsol": [5.36, 4.97, 5.41]}, "along b (the most polarisable axis in PBEsol)": {"static_permittivity's_numerical_range": {"PBEsol": [26.1, 28.6]}, "permittivity_between_fields_of_±1_MV_per_cm": {"PBEsol": 27.2}, "polarisation_gained_in_each_field_uC_per_cm2": {"PBEsol": [2.33, 2.31]}, "energy_stored_in_each_field_J_per_cm3": {"PBEsol": [1.17, 1.15]}}, "soft_mode_along_a_b_c_per_cm": {"PBEsol": [296, 84, 289]}, "its_share_of_the_ions'_permittivity": {"PBEsol": [0.17, 0.23, 0.12]}, "the_cell's_lowest_and_highest_optical_vibration_per_cm": {"PBEsol": [84, 835]}, "gap_eV": {"PBEsol": 2.88}, "no_value": {"r²SCAN+rVV10": "In r²SCAN+rVV10 it relaxed into another structure. Its framework lost 1 of its 42 bonds and gained 12, and its cell stretched 50% more one way than another.", "LDA": "In the LDA it relaxed into another structure. Its framework lost 2 of its 42 bonds and gained 12, and its cell stretched 48% more one way than another.", "HSE06": "In r²SCAN+rVV10 it relaxed into another structure. Its framework lost 1 of its 42 bonds and gained 12, and its cell stretched 50% more one way than another.", "dielectric-dependent hybrid": "In r²SCAN+rVV10 it relaxed into another structure. Its framework lost 1 of its 42 bonds and gained 12, and its cell stretched 50% more one way than another."}, "space_group": {"PBEsol": "P1, whose arrangement is itself polar"}, "a_b_c_A": {"PBEsol": [4.899, 4.274, 3.149]}, "angles_deg": {"PBEsol": [93.5, 90.4, 87.9]}, "volume_per_formula_unit_A3": {"PBEsol": 32.88}, "mean_polar_shift_of_Ti_along_a_b_c_A": {"PBEsol": [-0.061, 0.259, -0.067]}, "polarisation_of_the_ions'_shifts_by_formal_charges_uC_per_cm2": {"PBEsol": 17.2}, "what_explains_them_in_PBEsol": {"by_element": {"Sc": {"mean_bond_A": 2.083, "shortest_bond_A": 1.926, "coordination": 5.5, "largest_shift_A": 1.03, "mean_PBEsol_born_charge_along_a_b_c_e": [4.11, 3.53, 4.34]}, "Ti": {"mean_bond_A": 1.903, "shortest_bond_A": 1.761, "coordination": 4.9, "largest_shift_A": 0.9, "mean_PBEsol_born_charge_along_a_b_c_e": [5.25, 4.84, 5.15]}, "O": {"largest_shift_A": 0.76, "mean_PBEsol_born_charge_along_a_b_c_e": [-2.67, -2.39, -2.71]}}, "framework's_bonds": {"ideal": 42, "lost": 1, "new": 3}, "cations_on_the_sites_beside_each_anion_vacancy": ["Sc Sc Ti", "Ti Ti Ti"], "valence_edge": {"over_the_mean_potential_at_the_oxygen_cores_eV": 118.61, "elements'_shares": {"O": 0.95}}, "conduction_edge": {"over_the_mean_potential_at_the_oxygen_cores_eV": 121.49, "elements'_shares": {"Ti": 0.8, "O": 0.1, "Sc": 0.1}}}, "changes": {"from": "rutile TiO₂, stress-free", "1000 over the mean static permittivity": {"PBEsol": 38.9, "methods_agree_on_the_sign": "only one method"}, "the permittivity between fields of ±1 MV/cm along the most polarisable axis": {"PBEsol": -387.8, "methods_agree_on_the_sign": "only one method"}, "the gap, in eV": {"PBEsol": 1.01, "methods_agree_on_the_sign": "only one method"}}, "PBEsol_structure": {"cell_A": [[4.985, 4.35, -0.155], [4.812, -4.193, 0.125], [-4.88, 0.103, -6.279]], "fractional_positions": {"Sc": "0.2434 0.9824 0.7360; 0.2525 0.1849 0.4693; 0.6344 0.0883 0.2239; 0.6976 0.7825 0.5011", "Ti": "0.1335 0.6131 0.2812; 0.8543 0.3616 0.7133; 0.0160 0.9818 0.9949; 0.6224 0.4348 0.0556", "O": "0.0142 0.6987 0.4622; 0.3866 0.8507 0.5162; 0.1713 0.3058 0.2529; 0.1015 0.8760 0.1930; 0.3628 0.3170 0.8131; 0.9450 0.0788 0.7641; 0.8587 0.6800 0.7541; 0.5789 0.2273 0.5223; 0.9584 0.2187 0.5017; 0.5720 0.4343 0.2717; 0.3054 0.9449 0.9795; 0.7291 0.1108 0.0186; 0.6246 0.7706 0.2193; 0.8674 0.4871 0.0059"}}, "notes_on_the_results": {"doubts": ["From some starts the learned potential relaxed the rutile cell into another structure, which it put about 304 meV per formula unit lower, so that cell is probably only metastable."]}, "run_times": ["a search with the learned potential PET-MAD, 4 runs (22 atoms): 265 to 386 s each on 16 vCPUs (AMD EPYC).", "a search with the learned potential PET-MAD, 4 runs (22 atoms): 288 to 670 s each on 32 vCPUs (AMD EPYC, Intel Xeon).", "PBEsol relaxation in VASP, 24 runs (22 atoms): 51 to 1,282 s each on 16 vCPUs (AMD EPYC, Intel Xeon).", "PBEsol forces on displaced atoms in VASP, 11 runs (22 atoms): 767 to 1,872 s each on 16 vCPUs (AMD EPYC, Intel Xeon).", "r²SCAN+rVV10 relaxation in VASP, 15 runs (22 atoms): 388 to 1,316 s each on 16 vCPUs (AMD EPYC, Intel Xeon).", "LDA relaxation in VASP, 8 runs (22 atoms): 172 to 1,260 s each on 16 vCPUs (AMD EPYC, Intel Xeon).", "PBEsol permittivity and Born charges by perturbation theory in VASP, 2 runs (22 atoms): 659 to 1,124 s each on 16 vCPUs (AMD EPYC).", "PBEsol relaxation under constant forces in VASP, 2 runs (22 atoms): 282 to 360 s each on 16 vCPUs (AMD EPYC).", "PBEsol levels on a fine mesh in VASP, 3 runs (22 atoms): 348 to 428 s each on 16 vCPUs (AMD EPYC).", "a relaxation with the learned potential PET-MAD, 4 runs (22 atoms): 38 to 62 s each on 8 vCPUs (AMD EPYC, Intel Xeon).", "r²SCAN+rVV10 forces on displaced atoms in VASP, 2 runs (22 atoms): 860 to 1,021 s each on 16 vCPUs (AMD EPYC, Intel Xeon).", "LDA forces on displaced atoms in VASP (22 atoms): 652 s on 16 vCPUs (AMD EPYC).", "HSE06 single point in VASP, 2 runs (22 atoms): 614 to 698 s each on 32 vCPUs (AMD EPYC)."]}